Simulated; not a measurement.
{"formula": "K2YF5", "space_group": "Pnma", "property": "electric field gradients and quadrupole couplings", "method": {"name": "r²SCAN", "program": "dft", "known_error": "In our tests on 74 crystals, 83 quadrupole couplings of various elements lay typically 10% from the measured ones, and within 25% four times in five, though small ones can be far off."}, "notes": ["The gradients are for atoms at rest. Vzz is the tensor's principal value of largest size. A coupling is the size of eQVzz/h, for the isotope's tabulated quadrupole moment Q (Stone, IAEA, INDC(NDS)-0833, 2021). A site's number counts its element's sites in the structure's order.", "The remaining notes are on the crystal's structure and ground state.", "The gap of a halide in r²SCAN is typically 25 to 35% too narrow, by our tests."], "caution": "Some of these results are doubtful; see the notes after them.", "values": {"sites": {"K": {"Vzz_1e21_V_per_m2": 1.34, "asymmetry": 0.93, "Vzz_axis": "at 79° to its shortest bond (to F)", "isotope": "39K", "quadrupole_coupling_size_MHz": 1.96, "highest_NQR_line_MHz": 1.11}, "Y": {"Vzz_1e21_V_per_m2": -5.6, "asymmetry": 0.34}, "F1": {"Vzz_1e21_V_per_m2": 2.26, "asymmetry": 0.12}, "F2": {"Vzz_1e21_V_per_m2": 1.08, "asymmetry": 0.31}, "F3": {"Vzz_1e21_V_per_m2": -2.02, "asymmetry": 0.76}, "F4": {"Vzz_1e21_V_per_m2": 2.07, "asymmetry": 0.73}}}, "structure": {"cell": {"a": 10.723, "b": 7.244, "c": 6.563}, "sites": [["K", "8d", 0.1709, 0.0035, 0.0359], ["Y", "4c", 0.003, 0.25, 0.5652], ["F", "4c", 0.0122, 0.25, 0.8978], ["F", "4c", 0.1683, 0.25, 0.3705], ["F", "4c", 0.3063, 0.25, 0.8383], ["F", "8d", 0.0761, 0.5351, 0.649]], "relaxed_in": "r²SCAN", "starting_structure": "a measured one from the Crystallography Open Database"}, "ground_state": {"method": "r²SCAN", "program": "dft", "energy_above_hull_meV_per_atom": 0, "magnetic_order": "none"}, "notes_on_the_results": {"notes": ["Where the asymmetry is near 1, Vzz's sign and axis say little."]}, "run_times": {"this_property": ["r²SCAN single point with electric field gradients (32 atoms, 90 k-points): 12 s on 16 vCPUs (AMD EPYC)."]}}